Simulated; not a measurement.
{"material": "amorphous Zr₉₄Al₆ oxide", "nominal_atomic_percent": {"Al": 2.02, "O": 66.33, "Zr": 31.65}, "how_its_cells_were_made": "The learned potential PET-MAD-S 1.6 cooled 6 melts of about 101 atoms (starting temperature 3600 to 3900 K) at 79 to 250 K/ps, with its pressure corrected to DFT's, to 45% of their starting temperature, and then to 300 K in a few ps. VASP, in r²SCAN+rVV10 without spin, then relaxed each glass's atoms and volume at 0 K. Springs kept the hot anions from pairing. So fast a quench leaves more disorder than a real glass has, and the composition may really crystallise or unmix.", "cells": 6, "density": {"method": "The volume that VASP's r²SCAN+rVV10 gave after the learned potential's quench.", "known_error": "It was 4% from the measured density (root mean square) in 45 oxide glasses and dense films.", "g_per_cm3": 5.4}, "thermal_conductivity": {"method": "Calculated by the harmonic theory of Allen and Feldman, in r²SCAN+rVV10 without spin, by our plane-wave PAW DFT code. That relaxed each cell's atoms again at its volume, to 0.003 eV/Å, and found its force constants by perturbation theory, at 500 eV and Γ. They were interpolated to 4×4×4 wavevectors, with the long-ranged forces of the Born charges. A mode's diffusivity sums its couplings to the others by the heat flux, and we gave that sum's delta function a Gaussian's standard deviation of 1.1 to 1.2 meV, which is four spacings of the lower half of the modes. The modes have Bose–Einstein statistics, and the structure is frozen at every temperature. Anharmonicity, the long free paths of sound waves, any electrons' heat and a film's interfaces are left out.", "known_error": "It usually reads low, and it failed its check on films. For about 55 bulk oxide glasses at room temperature, it gave a median 0.8 of the measured value, and 0.65 to 1.1 for eight in ten. About a quarter of those were measured as diffusivities, which we multiplied by our own heat capacities. For 19 oxide and nitride films the median was 0.8 too, but that range was 0.5 to 1.6, and it predicted the changes between one laboratory's films no better than assuming none. In–Zn and In–Ga–Zn oxides read 0.45 to 0.75, and no oxide of Hf or Zr could be checked. Other temperatures are nearly unchecked, and the cold values can be much lower still, as Si₃N₄'s was at 100 K.", "numerical_tests": "In tests on three to fourteen oxide cells each, other k-points, a higher cutoff or HSE06 moved the value at 300 K by under 2%. Twice the atoms moved Al₂O₃'s by 2%, and SiO₂'s by −1 ± 8%. VASP's force constants, with our own sum, agreed within 3% in two cells.", "at_300_k_w_per_m_k": 1.06, "its_standard_error_over_the_cells": 0.008, "by_cell_at_300_k_w_per_m_k": {"1": 1.08, "2": 1.04, "3": 1.06, "4": 1.04, "5": 1.06, "6": 1.09}, "thermal_diffusivity_at_300_k_mm2_per_s": 0.419, "by_temperature_w_per_m_k": {"100 K": 0.497, "150 K": 0.718, "200 K": 0.875, "250 K": 0.985, "300 K": 1.06, "400 K": 1.16, "500 K": 1.21, "600 K": 1.24}}, "minimum_thermal_conductivity": {"method": "Cahill and Pohl's formula, for comparison, with the speeds of sound from Voigt's averages of VASP's r²SCAN+rVV10 elastic constants. For those a learned potential proposed how the ions follow a strain.", "known_error": "For about 75 oxides and nitrides, the value at 300 K was a median 1.0 times the measured one, and 0.7 to 1.6 for eight in ten. Such cells' Young's moduli average about a fifth under the measured ones, so the speeds are probably a tenth low.", "longitudinal_and_transverse_speeds_km_per_s": [6.11, 3.17], "at_300_k_w_per_m_k": 1.1, "at_high_temperature_w_per_m_k": 1.3}, "thermodynamics": {"method": "Our harmonic sums over the same r²SCAN+rVV10 modes of our DFT code, at constant volume.", "known_error": "They weren't checked against measurements. They leave out anharmonicity, expansion, the glass transition and the configurational entropy.", "heat_capacity_j_per_g_k": {"100 K": 0.176, "150 K": 0.281, "200 K": 0.364, "250 K": 0.425, "300 K": 0.469, "400 K": 0.524, "500 K": 0.556, "600 K": 0.574}, "vibrational_entropy_at_300_k_j_per_k_and_mole_of_atoms": 18.4, "zero_point_energy_mev_per_atom": 69.4}, "vibrations": {"method": "Our sums over the same harmonic r²SCAN+rVV10 modes and Allen–Feldman diffusivities of our DFT code, with the cells pooled. A participation ratio is 1 where all atoms share a mode's energy equally.", "known_error": "They weren't checked against measurements. In four cells of various glasses, VASP's wavenumbers agreed within about 5 cm⁻¹ (root mean square). So small a cell describes the lowest band poorly, and overstates a localised mode's participation ratio.", "columns": ["per cent of the modes", "their mean diffusivity in mm²/s", "per cent of the conductivity at 300 K", "their mean participation ratio at Γ", "per cent of the infrared intensity at Γ, by the Born charges of every cell"], "by_wavenumber_per_cm": {"0 to 50": [0.9, 1.427, 4.1, 0.2, 0.2], "50 to 100": [4.7, 0.678, 10.1, 0.28, 0.8], "100 to 150": [8.4, 0.539, 13.9, 0.32, 1.7], "150 to 200": [9.1, 0.494, 13.4, 0.37, 3.6], "200 to 250": [9.1, 0.453, 11.8, 0.43, 6.7], "250 to 300": [9.3, 0.398, 10.2, 0.46, 11.1], "300 to 350": [8.4, 0.349, 7.6, 0.46, 14.9], "350 to 400": [7.8, 0.345, 6.5, 0.45, 15.8], "400 to 450": [7.7, 0.335, 5.8, 0.4, 12.2], "450 to 500": [7.5, 0.333, 5.2, 0.39, 10.6], "500 to 550": [7.2, 0.3, 4.1, 0.35, 8.6], "550 to 600": [5.5, 0.265, 2.6, 0.29, 5.4], "600 to 650": [3.1, 0.24, 1.2, 0.28, 2.2], "650 to 700": [3.7, 0.278, 1.5, 0.31, 1.8], "700 to 750": [3.7, 0.281, 1.3, 0.26, 1.9], "750 to 800": [2.6, 0.206, 0.6, 0.15, 1.0], "800 to 850": [1.1, 0.133, 0.2, 0.06, 1.2], "850 to 900": [0.3, 0.11, 0.0, 0.02, 0.3]}}, "dielectric_response": {"method": "Perturbation theory in r²SCAN+rVV10 by our DFT code, on a shifted 2×2×2 mesh, with the ions' part from the harmonic modes at Γ. One soft mode can dominate that part in a cell, so these are medians over every cell.", "known_error": "These weren't themselves checked against measurements. In 356 oxide cells both constants were a median 2% above those of a method in VASP, whose static constant erred by about 25% against measured oxides. That one was 1.6 to 1.8 times too high for five of nine films with much La or Zr, and only 0.4 to 0.6 of the four highest measured constants, those of Nb₂O₅, SrTa₂O₆, LaLuO₃ and a bismuth borate.", "electronic_dielectric_constant": 4.65, "static_dielectric_constant": 23.8, "mean_born_charges_e": {"Al": 3.02, "O": -2.56, "Zr": 5.19}}, "notes_on_the_results": {"remarks": ["1 of the 6 melts showed Bragg peaks at first, and ended amorphous only when cooled again, faster."]}, "run_times": ["r²SCAN+rVV10 relaxation, perturbation theory with a field and Allen–Feldman sums in our DFT code, 6 runs (101 atoms): 361 to 626 s each on 16 vCPUs (AMD EPYC)."]}